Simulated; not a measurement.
{"formula": "TaMo6", "space_group": "C2/m", "property": "optical response and colour of a metal", "method": {"name": "r²SCAN", "program": "dft", "known_error": "In our tests on 21 metals, its reflectance near 633 nm missed the measured one by 4 percentage points in the median, but by 19 to 28 in copper, TiN and AuAl₂, and in an earlier test by 38 in VN."}, "notes": ["The spectrum is that of independent particles, without local fields or spin–orbit coupling. The free electrons' damping isn't calculated, but taken as 0.1 eV. The transitions between bands are smeared by 0.1 eV, and their lifetimes, which would smooth peaks and dips, are left out.", "A reflectance is a flat surface's at normal incidence, and the colour is that of its mirror reflection in daylight. They and ε are means over polarisations. The film is free-standing and has that mean ε, and the sunlight is AM1.5G. The sphere is far smaller than the wavelength, and a value for a range is a mean over photon energy.", "The lowest plasmon is taken as the first energy at which ε₁ rises through zero with an ε₂ under 2, or under 5 if that zero is sharp. The strongest peak of energy loss can lie far higher. Over 8 eV ε₁ often grazes zero, so the plasmon can be many eV wide, and another zero could have counted. Its energy hasn't been tested against measurement."], "caution": "The crystal's structure or ground state is in some doubt; see the notes after the results.", "structure": {"cell": {"a": 9.51, "b": 4.483, "c": 5.255, "beta": 95.65}, "sites": [["Ta", "2a", 0, 0, 0], ["Mo", "4i", 0.1434, 0, 0.5671], ["Mo", "4i", 0.2873, 0, 0.1422], ["Mo", "4i", 0.4281, 0, 0.7108]], "relaxed_in": "r²SCAN", "starting_structure": "a calculated one from the Alexandria database"}, "values": {"unscreened_plasma_energy_of_free_electrons_eV": 7.34, "least_unscreened_plasma_energy_over_polarisations_eV": 7.22, "polarisation_of_plasmon_and_onset": "none, as they are those of the mean ε", "lowest_plasmon_eV": 11.08, "interband_onset_eV": null, "reflectance_percent": {"450 nm": 60, "550 nm": 58, "633 nm": 59, "650 nm": 60}, "permittivity_at_633_nm": {"ε1": -0.23, "ε2": 29}, "interband_ε2": {"0.5 eV": 38, "0.75 eV": 24, "1 eV": 28, "1.25 eV": 31, "1.5 eV": 32, "2 eV": 28, "3 eV": 24, "5 eV": 20}, "plasmonic_quality_−ε1/ε2_at_633_nm": 0.01, "colour_CIELAB": {"L*": 81, "a*": 1, "b*": -1, "C*": 2}, "sunlight_absorbed_by_an_opaque_piece_percent": 34, "daylight_through_a_10_nm_film_percent": 15, "width_of_hyperbolic_range_eV": 0.0, "absorption_of_a_small_sphere_in_water_um2_per_um3": {"400 to 700 nm": 9.4, "700 to 1350 nm": 4.1}, "mean_interband_ε2_from_800_to_2500_nm": 29}, "ground_state": {"method": "r²SCAN", "program": "dft", "energy_above_hull_meV_per_atom": 6, "magnetic_order": "none"}, "notes_on_the_results": {"notes": ["The free electrons' plasma energy is 7.34 eV (7.4 along b, 7.4 at 37° from a and 7.2 at 31° from c). The mean ε₁ first rises through zero at 1.98 eV, but with an ε₂ of 29 that is too damped to count as a plasmon. The lowest zero that is sharp, or has little loss, is the plasmon at 11.08 eV.", "Up to 8 eV, the mean ε₂ of the transitions between bands has a local peak of 32 at 1.4 eV. It is already over 1 at 0.3 eV, the lowest energy that is looked at, so no onset is given. A clear window, in which it stays under 1 just above the plasmon, is looked for only where the plasmon lies under 5 eV.", "At 633 nm, by axis, ε is −1.0 + 28i along b, −0.92 + 29i at 40° from c and 1.2 + 29i at 46° from a.", "The absorption of a small sphere of it in water has no strong, clear peak between 0.5 and 5 eV, but rises to 23 μm² per μm³ by 5 eV. The sphere's plasmon needs ε₁ near −3.5 and a small ε₂.", "From 3.43 eV to 3.76 eV, ε₁ is negative for one polarisation and positive for another, and that is the widest of several such stretches. But to count as hyperbolic it has to be larger in size than ε₂ in both, and no such range is 0.05 eV wide. Within that stretch it comes nearest at 3.51 eV, where ε is −0.50 + 21i at 19° from a and 0.51 + 20i at 25° from c.", "The remaining notes are on the crystal's structure and ground state.", "Another structure of this formula, one from Alexandria in space group I4/mmm, lies 6 meV per atom below the crystal."]}, "run_times": {"this_property": ["r²SCAN single point with independent-particle optics (7 atoms, 560 k-points, 280-point k-mesh for the optics, 119 bands, k·p interpolation between the k-points): 5.1 min on 4 vCPUs (Intel Xeon)."]}}